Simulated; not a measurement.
{"formula": "SrAuZn3", "space_group": "I4mm", "property": "Mössbauer parameters", "of": {"nucleus": "197Au"}, "method": {"name": "r²SCAN", "program": "dft", "known_error": "Those of linear gold(I) were 11 to 38% too small, and those of square-planar gold(III) up to 1.9 mm/s off, most of all where the measured one is near zero."}, "notes": ["Spin–orbit coupling is left out, which can move the gradients at and beside Au. In our tests it moved some heavy elements' by next to nothing, and Bi's in Bi₂Se₃ by over half.", "The line was fitted to shifts from −1.47 to +2.45 mm/s, so one outside that range may be further off."], "values": {"sites": {"Au": {"isomer_shift_mm_per_s": null, "quadrupole_splitting_mm_per_s": -0.98, "Vzz_1e21_V_per_m2": -9.26, "asymmetry": 0, "Vzz_axis": "along c (towards a neighbouring Zn)"}}}, "structure": {"cell": {"a": 4.332, "c": 10.983}, "sites": [["Sr", "2a", 0, 0, 0], ["Au", "2a", 0, 0, 0.3855], ["Zn", "2a", 0, 0, 0.6227], ["Zn", "4b", 0, 0.5, 0.2479]], "relaxed_in": "r²SCAN", "starting_structure": "a calculated one from the Alexandria database"}, "ground_state": {"method": "r²SCAN", "program": "dft", "energy_above_hull_meV_per_atom": 33, "magnetic_order": "none"}, "notes_on_the_results": {"notes": ["The parameters are for atoms at rest. Velocities are for the γ ray of 77.3 keV. The splitting has the sign of eQVzz, for the ground level's tabulated quadrupole moment Q of +547 mb (Stone, IAEA, INDC(NDS)-0833, 2021).", "At Au the isomer shift comes out as +5.39 mm/s.", "By Löwdin's projections in the DFT code, Au's d orbitals hold 9.74 electrons, and dxy + dx²−y² − (dxz + dyz)/2 − dz² is −0.01, with z along the axis of Vzz. These counts move charge from anions to cations, so they compare only between sites with like neighbours, and to about 0.03 electron. A positive imbalance makes Vzz more positive, but uneven p orbitals, which aren't counted, often outweigh it.", "The isomer shift is against a source in Pt, from the density at the nucleus by a straight line that is fitted to the measured shifts of 12 sites. It misses those by nearly a fifth of their range, so the shift isn't given as a value."]}, "run_times": {"this_property": ["r²SCAN single point with electric field gradients (5 atoms, 4,000 k-points): 32 s on 4 vCPUs (Intel Xeon).", "r²SCAN single point with electric field gradients on a coarser k-mesh as a check (5 atoms, 1,944 k-points): 30 s on 4 vCPUs (Intel Xeon).", "r²SCAN single point (5 atoms, 864 k-points): 22 s on 4 vCPUs (AMD EPYC).", "Together these used 5.6 vCPU-minutes."]}}